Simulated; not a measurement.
{"formula": "TaNb3C4", "space_group": "Cmmm", "property": "plasma frequency and Fermi velocity", "method": {"name": "r²SCAN", "program": "The DFT code and BoltzTraP2 26.3.1", "known_error": "In our tests on 28 metals, its plasma frequencies missed the measured ones by 13% in the median and were mostly too high, most of all in the magnets Fe and FeSn, at 1.7 and 2.6 times the measured."}, "notes": ["BoltzTraP2 interpolated the bands from 6750 irreducible k-points. The sums over the Fermi surface are at 300 K, without spin–orbit coupling. The plasma frequency is Drude's, unscreened. All electrons are taken to have one mean free path λ, which isn't calculated. Correlations that make electrons heavier are left out."], "structure": {"cell": {"a": 6.331, "b": 8.954, "c": 3.167}, "sites": [["Ta", "2a", 0, 0, 0], ["Nb", "2b", 0.5, 0, 0], ["Nb", "4f", 0.25, 0.25, 0.5], ["C", "4h", 0.2469, 0, 0.5], ["C", "4i", 0, 0.2484, 0]], "relaxed_in": "r²SCAN", "starting_structure": "a calculated one from the Alexandria database"}, "values": {"plasma_frequency_eV": 7.01, "rms_fermi_velocity_1e5_m_per_s": 7.98, "resistivity_times_mean_free_path_1e-16_ohm_m2": 8.19, "lowest_plasma_frequency_eV": 6.73, "highest_plasma_frequency_eV": 7.2, "resistivity_times_mean_free_path_along_best_axis_1e-16_ohm_m2": 7.86, "resistivity_times_mean_free_path_along_worst_axis_1e-16_ohm_m2": 8.76}, "ground_state": {"method": "r²SCAN", "program": "dft", "energy_above_hull_meV_per_atom": 12, "magnetic_order": "none"}, "notes_on_the_results": {"notes": ["The plasma frequency is 7.20 eV along c, 7.10 along b and 6.73 along a, with a root mean square of 7.01. On their own k-mesh, these sums have 0.33 states per eV and atom at the Fermi level.", "The resistivity times λ is 7.86 × 10⁻¹⁶ Ω m² along c, 8.01 along b and 8.76 along a, with a harmonic mean of 8.19."]}, "run_times": {"this_property": ["r²SCAN single point with band energies (8 atoms, 540 k-points, bands at 152 k-points): 14 s on 4 vCPUs (AMD EPYC).", "r²SCAN single point with band energies, 12 runs (8 atoms, 540 k-points): from 7 s (bands at 320 k-points) to 20 s (bands at 1,687 k-points) on 16 vCPUs (AMD EPYC), summing to 2.7 min.", "BoltzTraP2, band interpolation and Boltzmann transport, 4 runs (8 atoms, 6 bands): from 12 s (387 irreducible k-points) to 48 s (2,445 irreducible k-points) on 4 vCPUs (AMD EPYC), summing to 87 s.", "BoltzTraP2, band interpolation and Boltzmann transport (8 atoms, 6 bands, 6,750 irreducible k-points): 3.4 min on 32 vCPUs (AMD EPYC).", "Together these used 2.6 vCPU-hours."]}}